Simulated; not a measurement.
{"formula": "Ca3GaSb3", "space_group": "Cmce", "property": "band gap", "method": {"name": "HSE06, without phonons or spin–orbit coupling, but for the values that name the coupling", "program": "dft", "known_error": "In our tests on 27 semiconductors to which it gave under 1 eV, HSE06 missed the measured gap by 0.2 eV on average."}, "notes": ["The change that spin–orbit coupling makes to the gap is from HSE06 made self-consistent with it.", "The gap with the coupling is the one to compare with measurement.", "In our tests on 16 gaps under 4 eV, HSE06 with the coupling was 0.2 eV narrower than measured on average, and it can be 1 eV narrower in an ionic crystal.", "The remaining notes are on the crystal's structure and ground state.", "The ground state's band edges weren't searched for again with spin–orbit coupling, so its gap with that may be too wide. The ground state's two gaps alone don't show whether spin–orbit coupling has inverted the bands."], "caution": "Some of these results are doubtful; see the notes after them.", "values": {"band_gap_eV": 0.38, "gap_type": "direct", "valence_top_at": "Γ", "conduction_bottom_at": "Γ", "least_direct_gap_eV": 0.38, "band_gap_with_spin_orbit_eV": 0.16, "least_direct_gap_with_spin_orbit_eV": 0.16}, "structure": {"cell": {"a": 19.728, "b": 6.582, "c": 12.894}, "sites": [["Ca", "8f", 0, 0.1981, 0.1411], ["Ca", "16g", 0.1768, 0.2056, 0.8733], ["Ga", "8d", 0.4111, 0, 0], ["Sb", "8f", 0, 0.2179, 0.3859], ["Sb", "16g", 0.1626, 0.2263, 0.6274]], "relaxed_in": "r²SCAN+rVV10", "starting_structure": "a calculated one from the Alexandria database"}, "ground_state": {"method": "r²SCAN+rVV10", "program": "dft", "energy_above_hull_meV_per_atom": 16, "band_gap_eV": 0.14, "band_gap_with_spin_orbit_eV": 0.05, "magnetic_order": "none"}, "notes_on_the_results": {"notes": ["In so narrow a gap the coupling may have inverted the bands, which this calculation doesn't check.", "The remaining notes are on the crystal's structure and ground state.", "Another structure of this formula, one built by analogy with a form of Ca₃AlSb₃, in space group Pnma, lies 14 meV per atom below the crystal."]}, "run_times": {"this_property": ["HSE06 single point with band energies, 6 runs (28 atoms): from 31 s to 71 s (both of those: 12 k-points, bands at 4 k-points) on 32 vCPUs, summing to 4.5 min.", "HSE06+SOC single point (28 atoms, 12 k-points): 4.5 min on 32 vCPUs (Intel Xeon).", "HSE06+SOC single point with band energies, 2 runs (28 atoms, 12 k-points, bands at 4 k-points): 15 to 19 min each on 16 vCPUs (Intel Xeon).", "Together these used 14 vCPU-hours."]}}